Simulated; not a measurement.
{"defect": "interstitial H", "place": "3.5 Å into the amorphous HfO₂ from interface 2, amorphous La₂O₃ over amorphous HfO₂", "stack": "amorphous La₂O₃ on amorphous HfO₂", "series": ["interstitial H in a stack of amorphous La₂O₃ on amorphous HfO₂, by its depth at interface 2, amorphous La₂O₃ over amorphous HfO₂"], "model": "The clean cell has 210 atoms and is 11.0 × 11.0 Å in the plane. It repeats 13 Å of amorphous La₂O₃ and 12 Å of amorphous HfO₂, with no vacuum. The periodic stack has 13 Å of amorphous La₂O₃ and 12 Å of amorphous HfO₂, with two abrupt interfaces and no hydrogen. Both glasses were melted and quenched together, with walls to keep their cations from mixing, on the learned potential NEP89, and then annealed on the learned potential PET-MAD, while a restraint kept the layers from polarising along the normal. This one was chosen from 8 that r²SCAN relaxed, by their energies, gaps, built-in fields and odd coordinations. r²SCAN aged it by keeping whichever of 280 local disturbances lowered it, and relaxed its atoms and its period at a fixed area. It is one model of many possible local structures.", "method": "Plane-wave PAW DFT in our DFT code, with waves that fade out about a cutoff of 510 eV and end at 561, the one k-point (¼, ¼, ¼) and 0.01 eV of Gaussian smearing. The meta-GGA r²SCAN and the screened hybrid HSE06 each relaxed all the atoms, at a fixed lattice. The learned potential PET-MAD, which knows no charge, relaxed 70 starts near this site and proposed 24 forms. Rough neutral single points, and then the relaxed states' orbitals, suggested which charges could be stable with the Fermi level between about -0.7 and 5.0 eV on HSE06's scale below. No charge past ±4 was tried, nor past ±2 in a cell that differs from the clean one only by an O atom or an added H. r²SCAN relaxed the likeliest forms, and some that were built by rule, with the charge +1, 0 or −1. In each charge that it held, it also relaxed any new form among the lowest two that another learned potential found from those forms and 32 or more distortions. That search had two rounds, whose starts and forms are counted together, repeats included. The second had more and other distortions, and handed up to twice as many forms to r²SCAN. HSE06 relaxed the lowest of them and further starts, with the charge +1, 0 or −1. Each charge's lowest state was then solved again, in every functional, with a free spin and a search for lower electronic states. A charge counts only if it stays at the defect. Its periodic images are removed by this study's own solution of Komsa and Pasquarello's model, with a Gaussian charge and a fitted dipole between layers of calculated permittivity, lined up at the far atoms. As a check, HSE06 relaxed each state again in a cell of twice the area, without that search. A layer's band edges are calculated apart, in the same functional on a k-mesh, and lined up by the potential at its inner atoms. They are the bulk material's, and lack a thin layer's confinement, though a monolayer's are those of the lone sheet. A crystal's have r²SCAN's shift from spin–orbit coupling, which nothing else has, and a glass's lie in the tails of its bands. No energy has vibrations or temperature.", "known_errors": "Against 10 measured levels of dangling bonds at Si and SiC under SiO₂, HSE06 was 0.58 eV off on average (28% of the gap). That failed our check, as it did no better between like cases than predicting no change. On Si its +1/0 levels were on average 0.31 eV too low (28%), and its 0/−1 levels 0.13 eV too high (12%). On SiC those of a C adatom over a second-layer C, which may not be the measured centre, were 2.01 eV too high (62%). Against 46 measured levels of main-group defects in bulk crystals, placed in the middle of such stacks' channels, HSE06 gave a value for 43, and was 0.13 eV off on average (7% of the gap). That missed our marks, but beat predicting no change between like cases. Against 24 measured levels of transition metals placed likewise, HSE06 was 0.18 eV off on average (13% of the gap). That passed our check. Against 9 measured levels in insulators, which are less surely assigned, HSE06 gave a value for 7, and was 0.54 eV off on average (8% of the insulator's calculated gap), mostly too low. That missed our marks, but beat predicting no change between like cases. Against 36 measured valence offsets at insulators, HSE06 was 0.73 eV off on average (36% of their size), mostly too low. That missed our marks, but beat predicting no change between like cases. HSE06's isotropic hyperfine couplings were a median of 22% from 9 measured ones. That missed our marks, but beat predicting no change between like cases. A 4×4 k-mesh moved r²SCAN's formation energies of seven defects by up to 0.03 eV (about 1%) in a stack on Si that is 12 Å wide, and a Si vacancy's by 0.18 eV (about 5%) in one of 11 Å. The search for forms had one round unless the method says two, and it can miss a lower one, above all in a glass. After one round, a harder search put some charge over 0.1 eV lower in r²SCAN in 18 of 70 random defects, by 0.55 eV on average (19% of those formation energies) and up to 1.3. After two, a third round did so in 8 of 50 others, by 0.47 eV on average (23% of those formation energies) and up to 1.0. A state with fewer than two unpaired electrons had our DFT code's light search for lower electronic states, and its standard one lowered none of 180 such states. In 139 defects, VASP's r²SCAN levels on the same structures differed by 0.02 eV on average (0.8% of the first layer's HSE06 gap).", "notes": ["In HSE06's charge 0 the H is no atom or hydride, but still a proton on an anion, and each electron beyond charge +1 lies on the stack's own atoms beside it.", "In charge +1 it lies 4.7 Å into the amorphous HfO₂ from interface 2, amorphous La₂O₃ over amorphous HfO₂."], "conventions": "Edges, levels and orbitals count from each functional's own valence edge of amorphous La₂O₃, where that layer comes nearest to the defect. A formation energy has the Fermi level there, and exchanges atoms with H₂ molecules. Atoms keep their numbers in the clean stack. The near atoms' places count from the defect's centre, with z across the layers. Each is at its periodic image nearest that, so a bond may cross the cell's edge. An IAO charge is an atom's charge in our DFT code's intrinsic atomic orbitals. A distortion includes any shift of whole layers against each other, which so small a cell can exaggerate.", "band_edges_eV": {"HSE06": {"amorphous La₂O₃": {"valence": 0.0, "conduction": 4.72}, "amorphous HfO₂": {"valence": -0.75, "conduction": 4.81}}, "HISS": {"amorphous La₂O₃": {"valence": 0.0, "conduction": 5.35}, "amorphous HfO₂": {"valence": -0.9, "conduction": 5.46}}, "TASK": {"amorphous La₂O₃": {"valence": 0.0, "conduction": 4.85}, "amorphous HfO₂": {"valence": -0.74, "conduction": 4.58}}, "r²SCAN": {"amorphous La₂O₃": {"valence": 0.0, "conduction": 3.73}, "amorphous HfO₂": {"valence": -0.66, "conduction": 3.79}}}, "lowest held charges as the Fermi level rises through the gap of amorphous La₂O₃": {"HSE06": ["+1", "−1"], "HISS": ["+1", "−1"], "TASK": ["+1", "−1"], "r²SCAN": ["+1", "−1"]}, "charge_transition_levels": [{"charges": "+1/0", "eV": {"HSE06": 4.24, "HISS": 4.71, "TASK": 3.98, "r²SCAN": 3.52}, "against amorphous La₂O₃": {"in the gap": ["HSE06", "HISS", "TASK", "r²SCAN"]}, "in_HSE06": {"both_charges_can_be_the_lowest": false, "mass_weighted_distortion_angstrom_root_u": 22.9, "note": "The two charges differ in their bonds, so the distortion and any relaxation energy include that rebonding, which may have a barrier.", "from the edges of amorphous La₂O₃, eV": {"over_valence": 4.24, "under_conduction": 0.49}, "from the edges of amorphous HfO₂, eV": {"over_valence": 4.98, "under_conduction": 0.57}, "at the fixed atoms of charge 0": {"vertical_level_eV": 2.53, "relaxation_energy_eV": 1.71}, "eV in a cell of twice the area": 4.13}}, {"charges": "+1/−1", "eV": {"HSE06": 2.85, "HISS": 3.33, "TASK": 2.22, "r²SCAN": 2.1}, "against amorphous La₂O₃": {"in the gap": ["HSE06", "HISS", "TASK", "r²SCAN"]}, "in_HSE06": {"both_charges_can_be_the_lowest": true, "mass_weighted_distortion_angstrom_root_u": 17.1, "note": "The two charges differ in their bonds, so the distortion and any relaxation energy include that rebonding, which may have a barrier.", "from the edges of amorphous La₂O₃, eV": {"over_valence": 2.85, "under_conduction": 1.88}, "from the edges of amorphous HfO₂, eV": {"over_valence": 3.59, "under_conduction": 1.96}, "eV in a cell of twice the area": 2.81}}, {"charges": "0/−1", "eV": {"HSE06": 1.46, "HISS": 1.95, "TASK": 0.47, "r²SCAN": 0.69}, "against amorphous La₂O₃": {"in the gap": ["HSE06", "HISS", "TASK", "r²SCAN"]}, "in_HSE06": {"both_charges_can_be_the_lowest": false, "mass_weighted_distortion_angstrom_root_u": 14.3, "note": "The two charges differ in their bonds, so the distortion and any relaxation energy include that rebonding, which may have a barrier.", "from the edges of amorphous La₂O₃, eV": {"over_valence": 1.46, "under_conduction": 3.27}, "from the edges of amorphous HfO₂, eV": {"over_valence": 2.2, "under_conduction": 3.35}, "at the fixed atoms of charge 0": {"vertical_level_eV": 4.93, "relaxation_energy_eV": 3.47}, "eV in a cell of twice the area": 1.48}}], "U = E(q+1) + E(q−1) − 2E(q), in eV, by q": {"0": {"HSE06": -2.78, "HISS": -2.76, "TASK": -3.51, "r²SCAN": -2.84}}, "charge_states": [{"charge": "+1", "formation_energy_eV": {"HSE06": -2.17, "HISS": -2.65, "r²SCAN": -1.43}, "in_HSE06": {"net_spin_moment_mu_B": 0, "atoms": [{"atom": "H211", "bonds_angstrom": {"O133": 0.971}, "iao_charge": 0.36}, {"atom": "La28", "bonds_angstrom": {"O49": 2.37, "O71": 2.425, "O166": 2.461, "O69": 2.484, "O87": 2.551, "O43": 2.627}, "iao_charge": 1.18, "iao_charge_in_the_clean_stack": 1.21}, {"atom": "O64", "bonds_angstrom": {"La21": 2.223, "La17": 2.355, "La35": 2.479, "La26": 2.644}, "bond_angles_degrees": [93.3, 95.4, 97.9, 98.3, 117.7, 143.7], "iao_charge": -0.67, "iao_charge_in_the_clean_stack": -0.69}, {"atom": "Hf92", "bonds_angstrom": {"O62": 1.921, "O200": 1.961, "O135": 2.102, "O42": 2.163, "O179": 2.238, "O134": 2.441}, "iao_charge": 1.47, "iao_charge_in_the_clean_stack": 1.51}, {"atom": "O194", "bonds_angstrom": {"Hf114": 2.049, "Hf106": 2.146, "Hf108": 2.388, "La35": 2.458}, "bond_angles_degrees": [97.3, 99.2, 100.7, 102.5, 113.2, 136.7], "iao_charge": -0.75, "iao_charge_in_the_clean_stack": -0.76}, {"atom": "Hf130", "bonds_angstrom": {"O208": 2.028, "O131": 2.046, "O167": 2.067, "O205": 2.076, "O169": 2.081, "O88": 2.213}, "iao_charge": 1.49, "iao_charge_in_the_clean_stack": 1.51}, {"atom": "O152", "bonds_angstrom": {"Hf93": 1.965, "Hf107": 2.222, "Hf106": 2.283}, "bond_angles_degrees": [99.9, 101.7, 108.5], "iao_charge": -0.75, "iao_charge_in_the_clean_stack": -0.8}], "new_bonds_angstrom": {"La26–O64": 2.64, "La35–O80": 2.8, "Hf108–O194": 2.39, "Hf128–O206": 2.43, "O133–H211": 0.97}, "broken_bonds_angstrom": {"La28–O64": 3.87, "Hf92–O194": 3.64, "Hf130–O152": 2.92}, "largest_move_of_a_host_atom_angstrom": {"within 5 Å": 0.27, "beyond": 0.83}, "included_correction_for_periodic_images_eV": 0.04, "near_atoms_angstrom": {"O84": [0.85, -0.97, 0.94], "O132": [-0.85, -0.68, -1.51], "O141": [0.1, 1.45, 1.38], "H211": [1.73, -0.62, -1.24], "O199": [-1.55, -1.73, 0.7], "Hf120": [-0.77, -0.46, 2.29], "Hf100": [-0.1, -2.4, -0.55], "Hf110": [2.08, 0.73, 1.23], "O177": [1.56, 1.22, -1.7], "Hf123": [-0.51, 1.01, -2.41], "O187": [-2.29, 0.61, 1.25], "O133": [1.72, -1.55, -1.53], "Hf98": [-2.86, -0.54, -0.5], "Hf105": [-1.67, 2.4, 0.52], "O146": [-0.5, 2.69, -1.25], "O189": [-2.54, 1.41, -1.26], "O153": [3.12, -0.84, 2.09], "Hf93": [1.78, -1.51, -3.66], "O205": [3.42, -0.29, -3.39], "O167": [3.45, 2.08, -4.26], "O152": [2.66, -2.07, -5.32], "O208": [-4.91, 0.55, -4.44], "Hf130": [4.21, 0.4, -5.19], "O131": [2.6, 0.6, -6.42], "Hf107": [0.92, -2.96, -6.39], "Hf106": [4.0, -3.76, -4.59], "O134": [2.3, 3.71, -5.97], "Hf108": [-4.33, -1.89, -5.74], "O179": [2.33, -4.54, -5.78], "O88": [5.02, 2.09, -6.36], "O169": [5.25, -0.61, -6.68], "O194": [4.82, -3.2, -6.49], "O135": [0.57, -4.56, -7.77], "La35": [4.06, -1.96, -8.47], "O42": [4.4, 4.75, -7.25], "Hf92": [2.4, 5.39, -7.74], "O87": [-4.38, -0.59, -8.99], "Hf114": [-5.09, -4.7, -7.38], "O200": [2.2, 4.03, -9.13], "O62": [3.07, -4.24, -8.91], "La26": [0.86, -3.45, -10.05], "O166": [-2.48, -1.25, -11.06], "O64": [3.13, -2.29, -10.75], "O69": [-3.64, -0.7, 11.15], "La21": [2.28, -0.51, -11.78], "O49": [-3.59, 1.87, -11.41], "La28": [-4.68, -0.23, -11.5], "La17": [4.31, -4.3, -11.09], "O71": [4.21, 0.58, -12.39], "O43": [-5.04, -2.79, -12.01]}}, "change of HSE06's formation energy in a cell of twice the area, eV": 0.09, "higher_forms_without_the_electronic_search": {"r²SCAN": [{"eV_higher": 0.03, "net_spin_moment_mu_B": 0, "new_bonds_angstrom": {"La26–O64": 2.67, "La35–O80": 2.87, "Hf108–O194": 2.32, "Hf126–O208": 2.19, "Hf128–O206": 2.34, "O177–H211": 0.98}, "broken_bonds_angstrom": {"La28–O64": 3.8, "Hf92–O194": 3.66, "Hf108–O208": 3.64}}, {"eV_higher": 0.3, "net_spin_moment_mu_B": 0, "new_bonds_angstrom": {"La5–O207": 3.07, "La27–O41": 2.62, "O84–H211": 0.98, "Hf122–O202": 2.48}, "broken_bonds_angstrom": {"La13–O41": 3.81, "O84–Hf122": 3.18}}, {"eV_higher": 0.34, "net_spin_moment_mu_B": 0, "new_bonds_angstrom": {"Hf111–O203": 2.44, "O177–H211": 1.01}, "broken_bonds_angstrom": {"Hf111–O177": 2.83}}, {"eV_higher": 0.43, "net_spin_moment_mu_B": 0, "new_bonds_angstrom": {"La27–O41": 2.65, "O84–H211": 1.02, "Hf100–H211": 2.26}, "broken_bonds_angstrom": {"La13–O41": 3.77}}, {"eV_higher": 0.74, "net_spin_moment_mu_B": 0, "new_bonds_angstrom": {"Hf100–H211": 2.26, "Hf123–O173": 2.5, "O132–H211": 1.01}, "broken_bonds_angstrom": {"O84–Hf122": 2.9}}]}}, {"charge": "0", "formation_energy_eV": {"HSE06": 2.07, "HISS": 2.06, "r²SCAN": 2.09}, "in_HSE06": {"net_spin_moment_mu_B": 1, "atoms": [{"atom": "H211", "bonds_angstrom": {"O84": 0.989}, "iao_charge": 0.33}, {"atom": "Hf105", "bonds_angstrom": {"O187": 2.051, "O141": 2.143, "O72": 2.16, "O189": 2.175, "O146": 2.215, "O45": 2.315, "O154": 2.43}, "iao_charge": 1.39, "iao_charge_in_the_clean_stack": 1.57}, {"atom": "Hf123", "bonds_angstrom": {"O132": 2.023, "O144": 2.043, "O146": 2.063, "O177": 2.161, "O196": 2.302, "O189": 2.307}, "iao_charge": 1.34, "iao_charge_in_the_clean_stack": 1.5}, {"atom": "La13", "bonds_angstrom": {"O204": 2.284, "O37": 2.373, "O69": 2.427, "O76": 2.471, "O38": 2.536, "O44": 2.706}, "iao_charge": 1.06, "iao_charge_in_the_clean_stack": 1.11}, {"atom": "O41", "bonds_angstrom": {"La25": 2.405, "La6": 2.506, "La31": 2.551, "La27": 2.62}, "bond_angles_degrees": [85.8, 97.9, 101.5, 105.4, 111.6, 151.1], "iao_charge": -0.78, "iao_charge_in_the_clean_stack": -0.76}, {"atom": "La14", "bonds_angstrom": {"O181": 2.299, "O57": 2.366, "O79": 2.368, "O76": 2.421, "O197": 2.438}, "iao_charge": 1.1, "iao_charge_in_the_clean_stack": 1.14}, {"atom": "O47", "bonds_angstrom": {"La2": 2.308, "La21": 2.359, "La4": 2.656, "La26": 2.704}, "bond_angles_degrees": [90.9, 93.2, 93.3, 99.3, 119.5, 144.8], "iao_charge": -0.75, "iao_charge_in_the_clean_stack": -0.78}, {"atom": "O84", "bonds_angstrom": {"H211": 0.989, "Hf110": 2.12, "Hf120": 2.271, "Hf100": 2.359}, "bond_angles_degrees": [89.7, 94.9, 98.1, 103.0, 104.5, 150.5], "iao_charge": -0.72, "iao_charge_in_the_clean_stack": -0.78}], "new_bonds_angstrom": {"La26–O47": 2.7, "La27–O41": 2.62, "O84–H211": 0.99, "Hf101–O146": 2.51, "Hf122–O202": 2.64}, "broken_bonds_angstrom": {"La13–O41": 3.95, "La14–O47": 4.08, "O84–Hf122": 3.22}, "largest_move_of_a_host_atom_angstrom": {"within 5 Å": 0.6, "beyond": 0.93}, "hirshfeld_spins": {"Hf105": 0.29, "Hf123": 0.29, "H211": 0.05, "O132": 0.04}, "hyperfine_couplings_MHz": [{"atom": "Hf123", "isotope": "Hf-177", "isotropic": 106.9, "principal_values": [96.4, 97.9, 126.3]}, {"atom": "Hf105", "isotope": "Hf-177", "isotropic": 54.4, "principal_values": [44.6, 47.3, 71.4]}, {"atom": "H211", "isotope": "H-1", "isotropic": 10.8, "principal_values": [-4.2, -2.2, 38.9]}, {"atom": "O132", "isotope": "O-17", "isotropic": -9.0, "principal_values": [-22.4, -2.4, -2.3]}], "localised_orbitals": [{"eV": 2.92, "spin": "up", "filling": 1.0, "share_on_the_near_atoms": 0.88, "largest_shares": {"Hf105": 0.22, "Hf123": 0.2, "H211": 0.16, "O189": 0.06}}], "included_correction_for_periodic_images_eV": -0.04, "near_atoms_angstrom": {"H211": [0.0, 0.0, 0.0], "O84": [0.54, -0.58, 0.6], "O132": [-1.0, -0.8, -1.61], "O141": [0.12, 1.7, 1.38], "Hf110": [2.03, 0.83, 1.12], "O199": [-1.62, -1.76, 0.72], "Hf120": [-0.91, -0.46, 2.34], "Hf100": [-0.17, -2.47, -0.63], "Hf123": [-0.58, 1.07, -2.26], "O177": [1.47, 1.35, -1.63], "O187": [-2.28, 0.63, 1.23], "O133": [1.61, -1.86, -1.52], "Hf105": [-1.65, 2.4, 0.4], "Hf98": [-2.91, -0.53, -0.52], "O189": [-2.64, 1.45, -1.29], "O146": [-0.6, 2.98, -1.46], "O153": [2.87, -0.93, 1.81], "O196": [0.58, 0.35, -4.11], "O144": [-2.03, 0.83, -3.69], "O154": [-1.21, 3.69, 2.41], "O45": [-3.82, 2.88, 1.05], "O72": [-2.17, 4.43, -0.13], "La27": [-4.3, -0.46, 3.95], "La6": [-1.31, 0.72, 6.28], "O57": [1.07, 0.64, 6.52], "O41": [-3.78, 0.31, 6.4], "O197": [2.74, -1.71, 7.0], "La25": [-4.47, 2.58, 6.78], "O76": [-1.21, -0.21, 8.48], "La14": [1.18, -0.62, 8.52], "La31": [5.23, -1.13, 7.08], "O44": [-1.4, 2.95, 8.48], "O79": [0.51, -2.85, 8.98], "O181": [2.03, 1.37, 9.29], "La13": [-2.56, 1.1, 10.08], "La26": [0.73, -3.37, -10.18], "O204": [-4.56, 2.2, 9.99], "O37": [-0.87, 0.31, 11.54], "O69": [-3.57, -0.82, 11.16], "La2": [1.31, -4.13, 10.97], "La21": [2.41, -0.44, -11.66], "O38": [-2.2, 3.3, 11.29], "La4": [-1.43, -1.95, 11.87], "O47": [1.18, -2.23, 12.27]}}, "change of HSE06's formation energy in a cell of twice the area, eV": -0.01, "higher_forms_without_the_electronic_search": {"r²SCAN": [{"eV_higher": 0.42, "net_spin_moment_mu_B": 1, "new_bonds_angstrom": {"Hf105–H211": 2.23, "Hf123–H211": 2.1}}]}}, {"charge": "−1", "formation_energy_eV": {"HSE06": 3.53, "HISS": 4.01, "r²SCAN": 2.78}, "in_HSE06": {"net_spin_moment_mu_B": 0, "atoms": [{"atom": "H211", "bonds_angstrom": {"Hf123": 1.891, "Hf105": 1.923}, "bond_angles_degrees": [113.6], "iao_charge": -0.21}], "new_bonds_angstrom": {"Hf101–O146": 2.56, "Hf105–H211": 1.92, "Hf123–H211": 1.89}, "largest_move_of_a_host_atom_angstrom": {"within 5 Å": 0.33, "beyond": 0.08}, "localised_orbitals": [{"eV": -0.13, "spin": "both", "filling": 1.0, "share_on_the_near_atoms": 0.79, "largest_shares": {"H211": 0.31, "O132": 0.13, "O141": 0.08, "O187": 0.07}}], "included_correction_for_periodic_images_eV": 0.04, "near_atoms_angstrom": {"H211": [-0.69, 0.86, -0.36], "O84": [0.8, -0.99, 0.96], "O141": [0.1, 1.45, 1.51], "O132": [-1.0, -0.9, -1.74], "O199": [-1.58, -1.73, 0.66], "Hf120": [-0.81, -0.47, 2.27], "Hf110": [2.04, 0.7, 1.22], "Hf100": [-0.11, -2.43, -0.62], "Hf123": [-0.57, 0.99, -2.25], "O177": [1.47, 1.29, -1.74], "O187": [-2.37, 0.59, 1.32], "Hf105": [-1.66, 2.3, 0.45], "O133": [1.68, -1.82, -1.49], "Hf98": [-2.88, -0.57, -0.55], "O189": [-2.7, 1.42, -1.28], "O146": [-0.61, 2.91, -1.46], "O153": [3.08, -0.87, 2.11]}}, "change of HSE06's formation energy in a cell of twice the area, eV": 0.01, "higher_forms_without_the_electronic_search": {"HSE06": [{"eV_higher": 0.11, "net_spin_moment_mu_B": 0, "new_bonds_angstrom": {"Hf93–O132": 2.27, "Hf98–H211": 2.08, "Hf105–H211": 2.18, "Hf123–H211": 1.97}, "broken_bonds_angstrom": {"Hf98–O132": 3.24, "Hf123–O189": 3.05}}], "r²SCAN": [{"eV_higher": 0.07, "net_spin_moment_mu_B": 0, "new_bonds_angstrom": {"Hf93–O132": 2.27, "Hf98–H211": 2.08, "Hf105–H211": 2.16, "Hf123–H211": 1.97}, "broken_bonds_angstrom": {"Hf98–O132": 3.22, "Hf123–O189": 3.07}}, {"eV_higher": 0.18, "net_spin_moment_mu_B": 0, "new_bonds_angstrom": {"Hf93–H211": 1.95, "Hf100–H211": 2.08, "Hf123–H211": 2.04}, "broken_bonds_angstrom": {"Hf100–O143": 2.93, "Hf123–O189": 3.0}}, {"eV_higher": 0.24, "net_spin_moment_mu_B": 0, "new_bonds_angstrom": {"La27–O187": 3.01, "Hf98–H211": 2.25, "Hf105–H211": 2.01, "Hf123–O133": 2.24, "Hf123–H211": 1.95}, "broken_bonds_angstrom": {"Hf99–O133": 3.46, "Hf123–O189": 2.91}}, {"eV_higher": 0.46, "net_spin_moment_mu_B": 0, "new_bonds_angstrom": {"La26–O64": 2.71, "La35–O80": 2.93, "Hf93–H211": 1.93, "Hf99–H211": 2.25, "Hf102–O183": 2.11, "Hf106–H211": 1.93, "Hf107–O140": 2.77, "Hf108–O194": 2.33, "Hf128–O206": 2.4}, "broken_bonds_angstrom": {"La28–O64": 3.77, "Hf92–O194": 3.69, "Hf106–O157": 3.25, "Hf108–O208": 3.01}}, {"eV_higher": 0.62, "net_spin_moment_mu_B": 0, "new_bonds_angstrom": {"Hf99–H211": 1.96, "Hf104–O172": 2.63, "Hf118–H211": 1.95}, "broken_bonds_angstrom": {"Hf99–O172": 3.11}}, {"eV_higher": 0.8, "net_spin_moment_mu_B": 0, "new_bonds_angstrom": {"Hf110–H211": 1.93, "Hf126–O136": 2.62, "Hf126–H211": 1.95}, "broken_bonds_angstrom": {"Hf126–O167": 3.07}}, {"eV_higher": 1.32, "net_spin_moment_mu_B": 0, "new_bonds_angstrom": {"Hf93–H211": 1.93, "Hf112–O201": 2.27, "Hf126–H211": 1.93}, "broken_bonds_angstrom": {"Hf106–O172": 3.02}}]}}], "agreement_of_the_functionals": {"formation_energies_of_one_sign": "3 of 3"}, "run_times": ["r²SCAN relaxation in our DFT code (210 atoms): 86 s on 16 vCPUs (AMD EPYC).", "search of the defect's forms with the learned potential PET-MAD, 2 runs (211 atoms): 247 to 386 s each on 16 vCPUs (AMD EPYC).", "r²SCAN single point with a search for lower states in our DFT code (210 atoms): 409 s on 16 vCPUs (AMD EPYC).", "r²SCAN rough single points on the proposed forms in our DFT code, 3 runs (211 atoms): 192 to 284 s each on 16 vCPUs (Intel Xeon).", "r²SCAN relaxation in our DFT code, 29 runs (210 to 211 atoms): 12 to 36 s each on one H100.", "relaxations with a learned potential, and not DFT, 6 runs (211 atoms): 8 to 20 s each on one shared H100.", "r²SCAN single point with a search for lower states in our DFT code, 5 runs (211 atoms): 16 to 18 s each on one H100.", "HSE06 relaxation in our DFT code, 2 runs (210 to 420 atoms): 26 to 34 s each on one H200.", "HSE06 single point with a search for lower states in our DFT code (210 atoms): 53 s on one H200.", "HSE06 relaxation in our DFT code, 7 runs (211 to 421 atoms): 21 to 162 s each on one H100.", "HSE06 single point with a search for lower states in our DFT code, 6 runs (211 atoms): 55 to 310 s each on one H100.", "HISS single point with a search for lower states in our DFT code, 3 runs (211 atoms): 69 to 73 s each on one H100.", "HISS single point with a search for lower states in our DFT code (210 atoms): 81 s on one H200.", "TASK single point with a search for lower states in our DFT code, 3 runs (211 atoms): 18 to 19 s each on one H100.", "TASK single point with a search for lower states in our DFT code (210 atoms): 364 s on 16 vCPUs (AMD EPYC)."]}